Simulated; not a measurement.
{"formula": "KCuScF6", "space_group": "C2", "property": "refractive index and optical absorption", "method": {"name": "r²SCAN by independent particles, moved to HSE06's gap, without excitons, local fields, phonons or spin–orbit coupling", "program": "dft", "known_error": "We have no test on magnets, and in our tests on 54 other crystals with direct gaps over 1.2 eV, it missed the refractive index measured below the gap by 3% on average."}, "notes": ["The onsets share the error of HSE06's gap. In our tests on 44 magnetic insulators of 3d metals, HSE06 missed the measured gap, mostly an edge of absorption, by 0.7 eV on average, and was usually too wide.", "Coordinates of k are in the reciprocal axes of the conventional cell.", "The remaining notes are on the crystal's structure and ground state.", "r²SCAN can choose the wrong magnetic order, or give one to a crystal that really has none."], "caution": "Some of these results are doubtful; see the notes after them.", "values": {"refractive_index_at_long_wavelengths": 1.4, "electronic_permittivity": 1.95, "refractive_index_at_589_nm": 1.4, "refractive_index_at_589_nm_by_polarisation": {"at 36° from c": 1.37, "at 38° from a": 1.42, "along b": 1.42}, "birefringence_at_long_wavelengths": 0.041, "birefringence_at_589_nm": 0.043, "abbe_number": 94, "onset_of_direct_absorption_at_1_per_μm_eV": 4.96, "onset_above_band_gap_eV": 0.05, "onset_of_direct_absorption_at_10_per_μm_eV": 7.66, "direct_absorption_at_589_nm_per_μm": 0, "efficiency_of_an_ideal_solar_cell_0.5_μm_thick_by_direct_absorption_percent": 0.0}, "structure": {"cell": {"a": 5.593, "b": 9.121, "c": 5.662, "beta": 92.46}, "sites": [["K", "2a", 0, 0, 0], ["Cu", "2b", 0, 0.322, 0.5], ["Sc", "2b", 0, 0.6613, 0.5], ["F", "4c", 0.1274, 0.4807, 0.6888], ["F", "4c", 0.1672, 0.7943, 0.7222], ["F", "4c", 0.186, 0.1763, 0.6738]], "relaxed_in": "r²SCAN", "starting_structure": "a calculated one from the Alexandria database"}, "ground_state": {"method": "r²SCAN", "program": "dft", "energy_above_hull_meV_per_atom": 54, "magnetic_order": "ferromagnetic", "kind_of_order_is_decided_in_this_method": false}, "notes_on_the_results": {"notes": ["Every transition is moved up by 3.40 eV, which makes the least direct gap 4.95 eV, as in HSE06. The band gap in HSE06 is 4.90 eV, and without phonons nothing is absorbed between the two.", "The transition across r²SCAN's least direct gap, at the zone-boundary point k = (0, 1, 0.5), is forbidden or nearly so: its Kane energy 2|p|²/m is under 0.01 eV. No transition at that point up to 3.0 eV higher has a mean Kane energy of 1 eV.", "Some polarisation reaches 1 per μm at 4.95 eV, but from 5.03 to 5.90 eV none does, and only at 8.55 eV do they all. The first polarisation lies at 19° from a and the last at 37° from c, 32° apart. In between, the strongest absorption falls back to 0.00 per μm, at 5.16 eV.", "Up to 12 eV, the mean ε₂, smoothed by 0.1 eV, has peaks of 0.36 at 8.1 eV, 0.50 at 8.6 eV, 1.2 at 9.7 eV and 1.9 at 11.6 eV.", "The shift exceeds the gap that it corrects, so the strength of the absorption near the edge is uncertain. Where that absorption is strong, the index is uncertain too, even at long wavelengths. In a magnet one shift for all transitions is crude, and those within an ion's own shell, which colour many such crystals, are missing.", "A weaker band lies below the main absorption, and the onset at 1 per μm may be either's.", "The remaining notes are on the crystal's structure and ground state.", "The magnetic order is undecided, since the lowest states are too close to rank with confidence.", "Without a U, the gap in r²SCAN of a compound with moments on an open d shell can be several times too narrow."]}, "run_times": {"this_property": ["HSE06 single point with band energies (9 atoms, 63 k-points, bands at 6 k-points, spin-polarised): 50 s on 16 vCPUs (Intel Xeon).", "r²SCAN single point with independent-particle optics (9 atoms, 256 k-points, 77 bands, k·p interpolation between the k-points, spin-polarised): 39 s on 16 vCPUs (Intel Xeon).", "r²SCAN single point with independent-particle optics (9 atoms, 256 k-points, 1 k-point for the optics, 19 empty bands, spin-polarised): 40 s on 16 vCPUs (Intel Xeon).", "Together these used 34 vCPU-minutes."]}}